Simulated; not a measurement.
{"formula": "Cu3MnS4", "space_group": "P-43m", "property": "refractive index and optical absorption", "method": {"name": "r²SCAN by independent particles, moved to HSE06's gap, without excitons, local fields, phonons or spin–orbit coupling", "program": "dft", "known_error": "We have no test on magnets, and in our tests on 54 other crystals with direct gaps over 1.2 eV, it missed the refractive index measured below the gap by 3% on average."}, "notes": ["HSE06 can hold up moments and open a false gap in a compound that is really a metal, as many with one d electron or a mixed valence are.", "The onsets share the error of HSE06's gap. In our tests on 44 magnetic insulators of 3d metals, HSE06 missed the measured gap, mostly an edge of absorption, by 0.7 eV on average, and was usually too wide.", "The remaining notes are on the crystal's structure and ground state.", "r²SCAN can choose the wrong magnetic order, or give one to a crystal that really has none."], "caution": "Some of these results are doubtful; see the notes after them.", "values": {"refractive_index_at_long_wavelengths": 3.18, "electronic_permittivity": 10.1, "refractive_index_at_589_nm": 2.21, "abbe_number": null, "onset_of_direct_absorption_at_1_per_μm_eV": 1.09, "onset_above_band_gap_eV": 0.28, "onset_of_direct_absorption_at_10_per_μm_eV": 1.17, "direct_absorption_at_589_nm_per_μm": 27, "efficiency_of_an_ideal_solar_cell_0.5_μm_thick_by_direct_absorption_percent": 22.4}, "structure": {"cell": {"a": 5.402}, "sites": [["Cu", "3c", 0, 0.5, 0.5], ["Mn", "1b", 0.5, 0.5, 0.5], ["S", "4e", 0.2673, 0.2673, 0.2673]], "relaxed_in": "r²SCAN", "starting_structure": "a calculated one, made by putting other elements into a structure from the Materials Project or the Crystallography Open Database and relaxing it with the learned potential PET-OMat"}, "ground_state": {"method": "r²SCAN", "program": "dft", "energy_above_hull_meV_per_atom": 38, "magnetic_order": "antiferromagnetic"}, "notes_on_the_results": {"notes": ["Every transition is moved up by 0.48 eV, which makes the least direct gap 0.82 eV, as in HSE06. That is also its band gap, to within 0.02 eV.", "The transition across r²SCAN's least direct gap is forbidden or nearly so: its Kane energy 2|p|²/m is under 0.01 eV. No transition at that point up to 3.0 eV higher has a mean Kane energy of 1 eV.", "Up to 8 eV, the mean ε₂, smoothed by 0.1 eV, has 5 peaks, of which the lowest in energy and the most prominent are 9.7 at 1.3 eV, 9.1 at 2.7 eV, 5.2 at 3.8 eV and 6.9 at 6.4 eV.", "Light of 589 nm lies above the direct gap, so the index there is the real part of a complex one, which we haven't tested and which can change fast with the wavelength. The mean index rises by 0.5704 from 656 to 486 nm, for an Abbe number of 2.1, which doesn't count, since the crystal absorbs at or near those wavelengths.", "Sunlight (AM1.5G) offers 53.9 mA/cm² above the band gap of 0.81 eV, of which a film 500 nm thick on a mirror, with no reflection at its front, absorbs 46.5. With only the radiative loss of a perfect absorber with that gap, a film's efficiency would be 22.4%. That is as uncertain as the absorption near the edge.", "The shift exceeds the gap that it corrects, so the strength of the absorption near the edge is uncertain. Where that absorption is strong, the index is uncertain too, even at long wavelengths. In a magnet one shift for all transitions is crude, and those within an ion's own shell, which colour many such crystals, are missing. Its magnetic order, with its orbitals, has less symmetry than the given structure, and so adds to any difference between polarisations. Domains, or warmth, would average that part out.", "The order of its spins splits polarisations that the given structure makes alike, so the spread of the onsets is unsure, and the birefringence may owe something to that order.", "The remaining notes are on the crystal's structure and ground state.", "Another structure of this formula, one built by analogy in space group I-42m, lies 23 meV per atom below the crystal.", "Without a U, the gap in r²SCAN of a compound with moments on an open d shell can be several times too narrow."]}, "run_times": {"this_property": ["HSE06 single point with band energies (16 atoms, 32 k-points, bands at 3 k-points, spin-polarised): 2.4 min on 16 vCPUs (AMD EPYC).", "PBEsol+U single point, 4 runs (16 atoms, 8 k-points, spin-polarised): 6 to 15 s each on 4 vCPUs, summing to 37 s.", "PBEsol+U search for the lowest filling of the orbitals (16 atoms, 8 k-points, spin-polarised, light settings): 42 s on 4 vCPUs (AMD EPYC 7571).", "HSE06 single point with band energies (16 atoms, 32 k-points, bands at 3 k-points, spin-polarised): 4.3 min on 16 vCPUs (AMD EPYC).", "r²SCAN single point with independent-particle optics (16 atoms, 432 k-points, 168 bands, k·p interpolation between the k-points, spin-polarised): 2.1 min on 16 vCPUs (AMD EPYC).", "r²SCAN single point with independent-particle optics (16 atoms, 432 k-points, 1 k-point for the optics, 30 empty bands, spin-polarised): 57 s on 16 vCPUs (AMD EPYC).", "Together these used 2.7 vCPU-hours."]}}